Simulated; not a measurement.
{"formula": "SrNiO3", "space_group": "P6_3/mmc", "property": "shifts of the vibrations at Γ with pressure", "method": {"name": "harmonic modes at Γ, from force constants by perturbation theory in r²SCAN+U, in cells with 2% less and more volume, with the shape and atoms relaxed", "program": "The DFT code, with our own scripts for the modes and their slopes", "known_error": "In our tests on 14 insulators without moments, half of 62 measured slopes, all under 10 cm⁻¹ per GPa, were met within 0.4, and nine in ten within 1.1."}, "notes": ["A Grüneisen parameter is −d ln ν/d ln V, and a slope is that times the frequency over the bulk modulus, both at zero pressure and 0 K.", "A line whose frequency is imaginary or zero is given no shift.", "In our tests, two codes' Grüneisen parameters differed by up to 0.15 for lines above 170 cm⁻¹, and mostly by up to 0.4 for those from 90 to 150, and none under 90 was compared. For a line near 90 cm⁻¹ that pressure softens fast, they were −5.9 and −4.4.", "Polar modes are taken at their transverse frequencies.", "A negative frequency is an imaginary one.", "The remaining notes are on the crystal's structure and ground state.", "In a compound of low-spin Fe, Co or Ni without moments, the gap in r²SCAN+U can be too wide as well as too narrow."], "caution": "Some of these results are doubtful; see the notes after them.", "values": {"highest_mode_slope_cm-1_per_GPa": 5.1, "highest_mode_gruneisen_parameter": 0.8, "least_gruneisen_parameter_of_modes_from_50_cm-1": 0.11, "modes": [{"frequency_cm-1": -46, "symmetry": "A2u", "allowed_in": "infrared", "gruneisen_parameter": null, "slope_cm-1_per_GPa": null, "kinetic_energy_and_motion": "Sr 55%, Ni 23%, O 22%"}, {"frequency_cm-1": 82, "symmetry": "B1g", "allowed_in": "neither Raman nor infrared", "gruneisen_parameter": 2.9, "slope_cm-1_per_GPa": 2.2, "kinetic_energy_and_motion": "Sr 100%"}, {"frequency_cm-1": 142, "symmetry": "A2g", "allowed_in": "neither Raman nor infrared", "gruneisen_parameter": 5.2, "slope_cm-1_per_GPa": 7.0, "kinetic_energy_and_motion": "O 100%"}, {"frequency_cm-1": 143, "symmetry": "E2g", "allowed_in": "Raman", "gruneisen_parameter": 2.1, "slope_cm-1_per_GPa": 2.9, "kinetic_energy_and_motion": "Sr 100%"}, {"frequency_cm-1": 150, "symmetry": "E1u", "allowed_in": "infrared", "gruneisen_parameter": 3.3, "slope_cm-1_per_GPa": 4.7, "kinetic_energy_and_motion": "Sr 55%, Ni 24%, O 21%"}, {"frequency_cm-1": 299, "symmetry": "E2u", "allowed_in": "neither Raman nor infrared", "gruneisen_parameter": 0.11, "slope_cm-1_per_GPa": 0.3, "kinetic_energy_and_motion": "Ni 64%, O 36%"}, {"frequency_cm-1": 328, "symmetry": "B1u", "allowed_in": "neither Raman nor infrared", "gruneisen_parameter": 1.36, "slope_cm-1_per_GPa": 4.2, "kinetic_energy_and_motion": "O 100%"}, {"frequency_cm-1": 352, "symmetry": "E2g", "allowed_in": "Raman", "gruneisen_parameter": 1.1, "slope_cm-1_per_GPa": 3.7, "kinetic_energy_and_motion": "O 100%"}, {"frequency_cm-1": 434, "symmetry": "E1u", "allowed_in": "infrared", "gruneisen_parameter": 0.64, "slope_cm-1_per_GPa": 2.6, "kinetic_energy_and_motion": "O 92%"}, {"frequency_cm-1": 445, "symmetry": "E1g", "allowed_in": "Raman", "gruneisen_parameter": 0.67, "slope_cm-1_per_GPa": 2.8, "kinetic_energy_and_motion": "O 100%; stretches Ni–O"}, {"frequency_cm-1": 466, "symmetry": "E2u", "allowed_in": "neither Raman nor infrared", "gruneisen_parameter": 0.71, "slope_cm-1_per_GPa": 3.1, "kinetic_energy_and_motion": "O 64%, Ni 36%; stretches Ni–O"}, {"frequency_cm-1": 494, "symmetry": "A2u", "allowed_in": "infrared", "gruneisen_parameter": 0.68, "slope_cm-1_per_GPa": 3.2, "kinetic_energy_and_motion": "O 53%, Ni 47%; stretches Ni–O"}, {"frequency_cm-1": 505, "symmetry": "B2u", "allowed_in": "neither Raman nor infrared", "gruneisen_parameter": 0.41, "slope_cm-1_per_GPa": 2.0, "kinetic_energy_and_motion": "Ni 57%, O 43%"}, {"frequency_cm-1": 544, "symmetry": "B1g", "allowed_in": "neither Raman nor infrared", "gruneisen_parameter": 0.66, "slope_cm-1_per_GPa": 3.4, "kinetic_energy_and_motion": "O 100%; stretches Ni–O"}, {"frequency_cm-1": 554, "symmetry": "E2g", "allowed_in": "Raman", "gruneisen_parameter": 0.62, "slope_cm-1_per_GPa": 3.2, "kinetic_energy_and_motion": "O 100%; stretches Ni–O"}, {"frequency_cm-1": 632, "symmetry": "E1u", "allowed_in": "infrared", "gruneisen_parameter": 0.5, "slope_cm-1_per_GPa": 3.0, "kinetic_energy_and_motion": "O 62%, Ni 38%; stretches Ni–O"}, {"frequency_cm-1": 660, "symmetry": "A1g", "allowed_in": "Raman", "gruneisen_parameter": 0.54, "slope_cm-1_per_GPa": 3.4, "kinetic_energy_and_motion": "O 100%; stretches Ni–O"}, {"frequency_cm-1": 679, "symmetry": "B2u", "allowed_in": "neither Raman nor infrared", "gruneisen_parameter": 0.8, "slope_cm-1_per_GPa": 5.1, "kinetic_energy_and_motion": "O 57%, Ni 43%; stretches Ni–O"}], "bulk_modulus_GPa": 106, "percent_change_of_axes_for_1_percent_of_volume": {"a": 0.37, "c": 0.26}}, "structure": {"cell": {"a": 5.379, "c": 4.735}, "sites": [["Sr", "2c", "1/3", "2/3", 0.25], ["Ni", "2a", 0, 0, 0], ["O", "6h", 0.8459, 0.6918, 0.25]], "relaxed_in": "r²SCAN+U (U = 2.4 eV on Ni)", "starting_structure": "a calculated one from the Materials Cloud three-dimensional crystals database, as copied in the data set Massive Atomic Diversity"}, "ground_state": {"method": "r²SCAN+U", "program": "dft", "energy_above_hull_meV_per_atom": 17, "magnetic_order": "none"}, "notes_on_the_results": {"notes": ["The lowest frequency is too near zero to tell whether the crystal would distort, since for such a vibration a real one under 58 cm⁻¹ can't be told from an imaginary one.", "Its harmonic spectrum, by frozen waves, has a mode of 68i cm⁻¹ at M, so the crystal may distort at 0 K, and all of this is for the undistorted structure.", "The remaining notes are on the crystal's structure and ground state.", "The crystal lies 17 meV per atom above another structure of this formula, one from our own calculations in space group Pnma."]}, "run_times": {"this_property": ["r²SCAN+U relaxation in a fixed cell, 5 runs (10 atoms, 392 k-points): from 7 s (1 step) to 15 s (3 steps) on 4 vCPUs (AMD EPYC), summing to 48 s.", "r²SCAN+U DFPT Γ-point phonons with their ground state, 3 runs (10 atoms, 150 k-points): 73 to 86 s each on 16 vCPUs (AMD EPYC), summing to 3.9 min.", "Together these used 66 vCPU-minutes."]}}